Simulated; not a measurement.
{"material": "amorphous SiO₂/largely crystalline HfO₂ with an oxide layer of 75% Cs and 25% Pb", "family": "dipole layers between amorphous silica and largely crystalline hafnia", "design": {"dopant": "Cs", "codopant": "Pb", "share": 25}, "added_cations_1e14_per_cm2": {"Cs": 5.44, "Pb": 1.81}, "method": "Learned potentials made this structure. NEP89 quenched the two films, and PET-MAD relaxed them, and then, with every mass set to 25 u, melted the middle of the stack at 5000 K, held it at 3200 K for 4.5 ps, cooled it to 1400 K in 9 ps and then to 100 K, and relaxed it. r²SCAN at 500 eV (PAW, Γ point, dipole correction) then relaxed it for up to 12 steps, towards 0.12 eV/Å. Atoms tagged 0 stayed where the potentials put them, and those tagged 2 moved as one body. The undoped stacks' and crystalline oxides' values were calculated beforehand in the DFT code, with the same PAW files. A threshold shift is the vacuum step of a blank, which is the same stack with a layer of HfO₂, less this stack's.", "check_against_measurements": "This method missed its check: for six elements, differences between mean shifts were 0.32 V off, where 0.25 was allowed and predicting no change gives 0.44. That supports a large change's direction, and not its size. The other quantities are unchecked. No measured shift was compared for Cs. No measured shift was compared for Pb.", "limits": "There is no silicon channel, gate metal or fixed charge, and the layer was put at the interface by hand. The potentials have no explicit long-range electrostatics. PET-MAD's energies favour large dipoles more than r²SCAN's do, so it probably exaggerates differences between layers. The slab's free faces can set its gap. The melt's height is fixed by an assumed volume for each oxide, which the added thickness mostly repeats.", "note": "This is one small glass. Its step scatters from glass to glass by 0.6 to 1.2 V, depending on the layer, so only the mean of many is a prediction. A state's shares are as the DFT code divides it among the atoms, and another division would give other shares.", "zero_of_the_shifts": "The blank only adds HfO₂ to HfO₂, which should shift nothing, yet its vacuum step lies 0.26 ± 0.05 V from that of the stack with no layer, for an unknown cause. So the zero of these shifts is unsure by about that much, and those from the blank were mostly more negative than the measured ones.", "threshold_shift_of_all_cells_V": {"mean": -2.036, "standard_error": 0.105, "cells": 127, "mean_from_the_stack_with_no_layer": -1.767}, "r2SCAN": {"vacuum_step_hafnia_less_silica_eV": -0.261, "slab_gap_eV": 3.733, "highest_filled_state_shares": {"Si": 0.0, "O": 0.78, "Hf": 0.04, "Pb": 0.16, "Cs": 0.01}, "lowest_empty_state_shares": {"Si": 0.17, "O": 0.54, "Hf": 0.03, "Pb": 0.12, "Cs": 0.14}, "threshold_shift_V": -1.572, "largest_force_left_eV_per_angstrom": 0.118, "dopants": {"Cs": {"effective_coordination_number": 5.29, "oxygen_bond_angstrom": 3.073, "share_of_its_oxygens_on_Si": 0.58, "share_of_its_oxygens_on_Hf": 0.42}, "Pb": {"effective_coordination_number": 3.69, "oxygen_bond_angstrom": 2.304, "share_of_its_oxygens_on_Si": 0.22, "share_of_its_oxygens_on_Hf": 0.78}}, "Si_O_Si_bridges": 46, "oxygens_on_one_Si": 4, "O_O_bonds": 0}, "structure_from_the_learned_potentials": {"cell_angstrom": [10.5, 10.5, 30.0], "elements": "Si O O O O Si O Si O O O O O O O O Si O O O O Si Si O Si Si Si Si O O O O O O O O O Si O O O Si Si O O O Si O Si Si Si Si O O Si O O O O O O O Si Si O O Si Si O Si O O Hf O O O Hf O O Hf O Hf Hf Hf O O O Hf Hf Hf O O O O O O O O O O O Hf O Hf Hf O O O Hf Hf O Hf O Hf O O O O O Hf Hf O O O O O Hf O O O O Hf Hf O Hf O O O O O O O Hf Hf O Pb Cs Pb O Cs O Cs O Cs O Cs Cs", "tags": "1111100110011010000000000111011101111111110010011001101101101011000000012121111111212112121212121221222211211111112122222122211122122111222212221111111111111", "positions_angstrom": [[1.358, 8.757, 10.546], [6.313, 3.811, 15.3], [7.678, 0.954, 14.164], [0.112, 7.746, 10.074], [4.234, 0.238, 10.252], [8.188, 0.898, 6.681], [1.486, 5.811, 5.032], [4.509, 0.966, 11.714], [1.443, 5.685, 12.146], [5.612, 6.841, 7.028], [10.018, 4.666, 8.291], [8.354, 3.281, 9.861], [9.704, 5.206, 13.246], [2.063, 1.444, 7.652], [8.567, 9.254, 10.364], [3.98, 1.221, 5.703], [5.26, 0.381, 6.274], [0.76, 6.857, 7.347], [5.217, 0.581, 7.874], [10.128, 4.132, 5.785], [8.543, 2.496, 7.007], [6.962, 6.324, 7.827], [1.515, 7.2, 5.941], [6.756, 0.891, 5.869], [4.861, 9.972, 8.982], [2.387, 6.074, 10.904], [9.571, 2.452, 10.602], [7.507, 1.637, 12.718], [9.312, 0.175, 5.706], [3.87, 2.521, 11.597], [8.036, 5.491, 11.162], [3.773, 5.254, 11.032], [3.102, 7.544, 6.155], [0.414, 9.221, 11.874], [6.156, 1.124, 11.943], [3.83, 0.159, 12.877], [6.218, 9.324, 9.573], [0.553, 4.419, 12.722], [1.638, 10.1, 9.698], [10.44, 1.603, 9.452], [6.611, 5.414, 9.093], [6.493, 4.292, 13.808], [1.259, 4.335, 5.745], [4.125, 8.691, 8.289], [1.696, 5.607, 9.551], [7.865, 5.227, 6.961], [2.407, 1.551, 6.021], [8.868, 7.563, 12.388], [8.467, 5.989, 12.614], [0.943, 5.465, 8.168], [9.067, 4.085, 7.04], [7.699, 9.168, 8.989], [5.013, 4.411, 13.114], [0.387, 9.993, 7.571], [9.618, 8.402, 11.216], [7.431, 3.275, 12.947], [1.448, 0.438, 5.326], [8.828, 1.479, 11.702], [5.94, 3.749, 10.763], [7.754, 7.709, 8.26], [0.087, 3.419, 11.458], [8.077, 10.421, 8.026], [7.266, 4.446, 10.207], [4.587, 3.968, 11.598], [0.643, 8.482, 5.388], [5.111, 9.277, 5.949], [0.287, 9.986, 5.948], [4.492, 8.036, 6.833], [2.027, 2.975, 5.288], [0.948, 0.635, 8.572], [1.867, 4.512, 7.248], [1.236, 3.748, 13.959], [8.405, 9.672, 23.43], [0.678, 1.088, 19.05], [4.525, 9.665, 24.916], [7.357, 2.448, 17.559], [9.976, 0.899, 20.802], [8.67, 9.604, 21.346], [3.289, 0.926, 19.239], [5.44, 7.94, 17.584], [6.341, 4.708, 19.935], [4.527, 8.078, 20.82], [0.571, 0.91, 24.527], [1.929, 9.792, 18.859], [7.29, 0.923, 23.147], [0.739, 6.131, 20.878], [3.816, 8.369, 18.92], [5.822, 0.918, 24.54], [7.628, 6.186, 19.378], [3.162, 6.156, 23.436], [3.326, 9.634, 21.345], [1.716, 9.658, 24.954], [3.328, 2.629, 21.338], [4.525, 6.16, 24.918], [3.775, 6.159, 21.105], [1.717, 6.155, 24.954], [0.827, 4.124, 19.069], [6.97, 6.172, 24.968], [1.72, 2.657, 24.954], [8.684, 6.152, 21.263], [4.575, 4.416, 22.952], [0.573, 7.909, 24.531], [4.571, 0.913, 22.955], [0.572, 4.408, 24.53], [1.976, 2.585, 19.631], [8.354, 0.845, 19.476], [4.528, 2.668, 24.909], [6.619, 9.526, 17.791], [7.471, 2.829, 19.476], [10.203, 7.952, 20.77], [8.768, 4.466, 19.167], [4.46, 0.857, 20.849], [0.662, 2.631, 21.159], [10.092, 4.433, 20.784], [9.818, 0.922, 22.943], [6.247, 7.599, 19.943], [9.822, 7.917, 22.947], [4.575, 7.908, 22.958], [9.775, 9.672, 24.901], [5.822, 4.418, 24.542], [8.408, 6.172, 23.436], [5.814, 9.891, 20.765], [7.293, 7.92, 23.15], [6.971, 2.669, 24.962], [6.968, 9.669, 24.959], [0.921, 8.039, 19.102], [4.605, 4.235, 20.724], [8.767, 7.976, 19.273], [2.044, 0.908, 23.139], [9.776, 6.166, 24.909], [8.628, 2.756, 21.242], [8.406, 2.672, 23.431], [3.161, 9.659, 23.437], [4.63, 7.729, 15.906], [7.436, 9.512, 19.665], [1.674, 9.853, 17.017], [9.82, 4.42, 22.946], [2.048, 7.907, 23.146], [7.292, 4.425, 23.152], [2.044, 4.408, 23.141], [5.754, 2.331, 20.415], [9.778, 2.668, 24.903], [5.824, 7.915, 24.545], [3.16, 2.66, 23.432], [2.582, 7.727, 10.897], [2.082, 6.112, 19.011], [3.531, 4.606, 15.845], [6.146, 1.643, 15.97], [7.226, 5.781, 13.648], [5.864, 8.637, 13.366], [0.65, 9.77, 20.852], [2.142, 8.192, 14.799], [3.528, 3.93, 19.125], [1.249, 1.037, 13.555], [6.802, 6.48, 17.594], [9.394, 10.499, 16.686], [9.287, 4.326, 16.242]]}, "structure_after_r2SCAN": {"cell_angstrom": [10.5, 10.5, 30.0], "elements": "Si O O O O Si O Si O O O O O O O O Si O O O O Si Si O Si Si Si Si O O O O O O O O O Si O O O Si Si O O O Si O Si Si Si Si O O Si O O O O O O O Si Si O O Si Si O Si O O Hf O O O Hf O O Hf O Hf Hf Hf O O O Hf Hf Hf O O O O O O O O O O O Hf O Hf Hf O O O Hf Hf O Hf O Hf O O O O O Hf Hf O O O O O Hf O O O O Hf Hf O Hf O O O O O O O Hf Hf O Pb Cs Pb O Cs O Cs O Cs O Cs Cs", "tags": "1111100110011010000000000111011101111111110010011001101101101011000000012121111111212112121212121221222211211111112122222122211122122111222212221111111111111", "positions_angstrom": [[1.32, 8.756, 10.591], [6.253, 3.54, 15.127], [7.616, 0.843, 13.96], [0.085, 7.731, 10.116], [4.167, 0.216, 10.218], [8.188, 0.898, 6.681], [1.486, 5.811, 5.032], [4.475, 1.012, 11.636], [1.516, 5.51, 12.145], [5.612, 6.841, 7.028], [10.018, 4.666, 8.291], [8.338, 3.281, 9.774], [9.75, 5.148, 13.193], [2.063, 1.444, 7.652], [8.548, 9.227, 10.378], [3.98, 1.221, 5.703], [5.26, 0.381, 6.274], [0.76, 6.857, 7.347], [5.217, 0.581, 7.874], [10.128, 4.132, 5.785], [8.543, 2.496, 7.007], [6.962, 6.324, 7.827], [1.515, 7.2, 5.941], [6.756, 0.891, 5.869], [4.861, 9.972, 8.982], [2.382, 6.046, 10.91], [9.543, 2.432, 10.514], [7.48, 1.586, 12.546], [9.312, 0.175, 5.706], [3.829, 2.553, 11.473], [8.023, 5.468, 11.15], [3.81, 5.298, 10.941], [3.102, 7.544, 6.155], [0.375, 9.225, 11.91], [6.122, 1.159, 11.754], [3.864, 0.24, 12.852], [6.215, 9.327, 9.569], [0.546, 4.263, 12.662], [1.596, 10.079, 9.706], [10.413, 1.612, 9.364], [6.609, 5.44, 9.092], [6.493, 4.189, 13.718], [1.259, 4.335, 5.745], [4.125, 8.691, 8.289], [1.683, 5.631, 9.546], [7.865, 5.227, 6.961], [2.407, 1.551, 6.021], [8.86, 7.512, 12.417], [8.479, 5.919, 12.614], [0.943, 5.465, 8.168], [9.067, 4.085, 7.04], [7.7, 9.166, 8.994], [5.046, 4.416, 12.99], [0.387, 9.993, 7.571], [9.587, 8.387, 11.255], [7.448, 3.222, 12.804], [1.448, 0.438, 5.326], [8.794, 1.416, 11.549], [5.922, 3.719, 10.647], [7.754, 7.709, 8.26], [0.048, 3.405, 11.339], [8.077, 10.421, 8.026], [7.264, 4.433, 10.173], [4.586, 3.976, 11.492], [0.643, 8.482, 5.388], [5.111, 9.277, 5.949], [0.287, 9.986, 5.948], [4.492, 8.036, 6.833], [2.027, 2.975, 5.288], [0.948, 0.635, 8.572], [1.867, 4.512, 7.248], [1.146, 3.489, 13.874], [7.846, 9.064, 23.024], [0.11, 0.5, 18.67], [3.965, 9.058, 24.51], [6.898, 1.831, 17.19], [9.413, 0.304, 20.407], [8.116, 8.974, 20.936], [2.736, 0.346, 18.85], [4.836, 7.443, 17.194], [5.771, 4.106, 19.499], [3.975, 7.485, 20.432], [0.011, 0.303, 24.121], [1.383, 9.208, 18.514], [6.731, 0.316, 22.74], [0.183, 5.546, 20.482], [3.232, 7.808, 18.538], [5.262, 0.31, 24.134], [7.038, 5.59, 18.921], [2.603, 5.549, 23.03], [2.757, 9.038, 20.927], [1.156, 9.051, 24.548], [2.764, 2.026, 20.94], [3.965, 5.552, 24.511], [3.214, 5.556, 20.684], [1.157, 5.548, 24.548], [0.272, 3.535, 18.683], [6.41, 5.564, 24.562], [1.16, 2.049, 24.547], [8.113, 5.558, 20.832], [4.015, 3.808, 22.546], [0.013, 7.301, 24.125], [4.011, 0.306, 22.549], [0.012, 3.801, 24.124], [1.412, 1.99, 19.26], [7.787, 0.242, 19.111], [3.968, 2.06, 24.503], [6.053, 8.983, 17.411], [6.915, 2.243, 19.095], [9.618, 7.351, 20.342], [8.207, 3.882, 18.754], [3.909, 0.263, 20.458], [0.098, 2.04, 20.778], [9.514, 3.852, 20.388], [9.258, 0.315, 22.537], [5.687, 7.008, 19.552], [9.262, 7.309, 22.541], [4.015, 7.3, 22.552], [9.215, 9.064, 24.495], [5.262, 3.811, 24.136], [7.848, 5.564, 23.03], [5.25, 9.293, 20.377], [6.733, 7.312, 22.744], [6.411, 2.062, 24.556], [6.408, 9.062, 24.553], [0.333, 7.448, 18.648], [4.057, 3.624, 20.33], [8.189, 7.374, 18.827], [1.484, 0.301, 22.733], [9.216, 5.559, 24.503], [8.071, 2.166, 20.832], [7.846, 2.065, 23.025], [2.601, 9.052, 23.031], [4.036, 7.286, 15.502], [6.87, 8.916, 19.282], [1.181, 9.364, 16.657], [9.26, 3.812, 22.54], [1.489, 7.299, 22.74], [6.733, 3.818, 22.745], [1.485, 3.8, 22.734], [5.196, 1.74, 20.026], [9.219, 2.06, 24.497], [5.264, 7.308, 24.138], [2.601, 2.052, 23.026], [2.534, 7.709, 10.965], [1.537, 5.52, 18.65], [3.507, 4.225, 15.746], [5.826, 1.301, 15.445], [7.26, 5.669, 13.662], [5.29, 8.199, 13.008], [0.085, 9.162, 20.442], [1.275, 7.269, 14.874], [2.972, 3.329, 18.74], [1.492, 0.649, 14.232], [6.108, 5.909, 17.19], [8.809, 9.719, 16.335], [9.216, 3.442, 16.012]]}, "run_times": ["melt and quench of 2 cells with the learned potential PET-MAD, 64 runs (157 atoms): 2,016 to 4,639 s each on 4 vCPUs (AMD EPYC, Intel Xeon).", "r²SCAN relaxation, 127 runs (157 atoms): 111 to 1,214 s each on 16 vCPUs (AMD EPYC, Intel Xeon).", "HSE06 single point, 4 runs (157 atoms): 427 to 659 s each on 16 vCPUs (AMD EPYC)."]}